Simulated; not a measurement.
{"formula": "YAg3In2", "space_group": "C2/m", "property": "relaxed structure and formation energy", "method": {"name": "r²SCAN", "program": "dft", "known_error": "On alloys and other crystals with few anions or none in our tests, it missed measured formation enthalpies by 0.05 eV per atom and volumes by 1.5% on average. Its competing phases and elements may have used any of our builds. Put on one zero, their energies agreed within 0.13 meV per atom in nine of ten, but about one magnetic run in fifty ended in another state."}, "notes": ["A learned potential took the relaxation's first steps, and DFT finished it. No distortion of lower symmetry was looked for, except any that an order of spins or orbitals brings, so the crystal may be unstable against one.", "The hull is built from a list of measured and predicted phases of these elements, in the same method. Most of those were relaxed by a learned potential and then loosely by DFT, which in a few left the potential's cell as it was.", "In our tests the cohesive energies of 22 transition metals missed by 0.4 eV per atom on average, and a compound carries its elements' errors in proportion.", "The states at the Fermi level are averaged over about 0.1 eV.", "A label such as Ag1 counts that element's sites, in the structure's order.", "The formation energy is relative to hcp Y (ferromagnetic in r²SCAN, unlike the real metal; the moments lower that metal by about 40 meV per Y atom), fcc Ag and tetragonal In.", "Our list of phases has no other structure of this formula, so none was compared."], "values": {"formation_energy_eV_per_atom": -0.282, "energy_above_hull_meV_per_atom": 32, "cohesive_energy_eV_per_atom": 3.2, "band_gap_eV": 0.0, "states_at_fermi_level_per_eV_per_atom": 0.39, "unenhanced_sommerfeld_coefficient_mJ_per_K2_per_mol_of_atoms": 0.93, "density_g_per_cm3": 8.32, "volume_Å3_per_atom": 21.37, "magnetic_order": "none", "dimensions_of_bonding": 3, "is_polar": false, "nearest_neighbours_Å": {"Ag–In": 2.72, "Y–Ag": 3.21}, "neighbours": {"Y": "8 Ag at 3.21 to 3.71 Å, 7 In (2 at 3.31, 4 at 3.44 and 1 at 3.48 Å) and 1 Y at 4.01 Å", "Ag1": "3 In (2 at 2.72 and 1 at 2.79 Å), 5 Ag (1 at 2.84, 2 at 2.85 and 2 at 3.31 Å) and 3 Y (1 at 3.21, 1 at 3.68 and 1 at 3.71 Å)", "Ag2": "4 In (1 at 2.78, 1 at 2.96 and 2 at 3.06 Å), 5 Ag (1 at 2.80, 2 at 2.99 and 2 at 3.31 Å) and 3 Y (2 at 3.28 and 1 at 3.39 Å) [distorted cuboctahedron]", "Ag3": "5 In at 2.78 to 3.14 Å, 3 Ag (1 at 2.80 and 2 at 2.85 Å) and 2 Y at 3.21 Å", "In1": "7 Ag at 2.78 to 3.06 Å, 2 In at 3.28 Å and 3 Y (2 at 3.44 and 1 at 3.48 Å) [distorted cuboctahedron]", "In2": "5 Ag at 2.72 to 3.14 Å, 1 In at 2.89 Å and 4 Y (2 at 3.31 and 2 at 3.44 Å)"}, "lowest_mixture_of_other_formulas": [{"formula": "YAg2In", "space_group": "Fm-3m", "share_of_atoms": 0.417, "formation_energy_eV_per_atom": -0.41, "structure_is_from": "the Materials Project"}, {"formula": "Ag7In", "space_group": "Fm-3m", "share_of_atoms": 0.333, "formation_energy_eV_per_atom": -0.032, "structure_is_from": "Alexandria"}, {"formula": "YIn3", "space_group": "Pm-3m", "share_of_atoms": 0.25, "formation_energy_eV_per_atom": -0.528, "structure_is_from": "the Materials Project"}], "energy_above_that_mixture_meV_per_atom": 32}, "structure": {"cell": {"a": 17.125, "b": 4.598, "c": 6.727, "beta": 104.5}, "sites": [["Y", "4i", 0.1163, 0, 0.156], ["Ag", "4i", 0.0712, 0, 0.6628], ["Ag", "4i", 0.3045, 0, 0.0801], ["Ag", "4i", 0.371, 0, 0.5049], ["In", "4i", 0.2339, 0, 0.6595], ["In", "4i", 0.4829, 0, 0.2]], "relaxed_in": "r²SCAN", "before_relaxation": {"source": "a calculated one from the Alexandria database", "space_group": "C2/m", "cell": {"a": 17.393, "b": 4.643, "c": 6.721, "beta": 104.22}, "sites": [["Y", "4i", 0.1162, 0, 0.1556], ["Ag", "4i", 0.0715, 0, 0.66], ["Ag", "4i", 0.3051, 0, 0.0799], ["Ag", "4i", 0.3706, 0, 0.5109], ["In", "4i", 0.233, 0, 0.6592], ["In", "4i", 0.4829, 0, 0.2014]]}}, "notes_on_the_results": {"notes": ["No lower state came from starting with parallel or opposed spins."]}, "run_times": {"relaxation_and_ground_state": ["The learned potential PET-MAD, first guess at the structure, which DFT may not use (12 atoms): 14 s on 4 vCPUs (AMD EPYC).", "r²SCAN single point, 4 runs (12 atoms): from 10 s (144 k-points, light settings) to 52 s (48 k-points, spin-polarised) on 4 vCPUs, summing to 2.4 min.", "r²SCAN single point, 10 runs: from 10 s (12 atoms, 144 k-points, spin-polarised, light settings) to 68 s (24 atoms, 96 k-points, spin-polarised, light settings) on 16 vCPUs, summing to 4.4 min.", "r²SCAN relaxation (12 atoms, 196 k-points, 6 steps): 36 s on 16 vCPUs (Intel Xeon).", "r²SCAN single point with band energies (12 atoms, 200 k-points, bands at 254 k-points): 13 s on 16 vCPUs (AMD EPYC).", "Together these used 94 vCPU-minutes."]}}